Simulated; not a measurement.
{"material": "amorphous SiO₂/largely crystalline HfO₂ with an oxide layer of 50% Ge and 50% Pm", "family": "dipole layers between amorphous silica and largely crystalline hafnia", "design": {"dopant": "Pm", "codopant": "Ge", "share": 50}, "added_cations_1e14_per_cm2": {"Ge": 3.63, "Pm": 3.63}, "method": "Learned potentials made this structure. NEP89 quenched the two films, and PET-MAD relaxed them, and then, with every mass set to 25 u, melted the middle of the stack at 5000 K, held it at 3200 K for 4.5 ps, cooled it to 1400 K in 9 ps and then to 100 K, and relaxed it. r²SCAN in our DFT code at 500 eV (PAW, Γ point, dipole correction) then relaxed it for up to 12 steps, towards 0.12 eV/Å. Atoms tagged 0 stayed where the potentials put them, and those tagged 2 moved as one body. The undoped stacks' and crystalline oxides' values were calculated beforehand in our DFT code, with the same PAW files. A threshold shift is the vacuum step of a blank, which is the same stack with a layer of HfO₂, less this stack's. The learned potential is poor for open 4f shells, so it melted La in place of Pm, and only the DFT relaxation tells the two apart. There Pm is trivalent, with its 4f electrons held in the core, so their levels are left out of the gap.", "check_against_measurements": "This method missed its check: for six elements, differences between mean shifts were 0.32 V off, where 0.25 was allowed and predicting no change gives 0.44. That supports a large change's direction, and not its size. The other quantities are unchecked. No measured shift was compared for Ge. No measured shift was compared for Pm.", "limits": "There is no silicon channel, gate metal or fixed charge, and the layer was put at the interface by hand. The potentials have no explicit long-range electrostatics. PET-MAD's energies favour large dipoles more than r²SCAN's do, so it probably exaggerates differences between layers. The slab's free faces can set its gap. The melt's height is fixed by an assumed volume for each oxide, which the added thickness mostly repeats.", "note": "This is one small glass. Its step scatters from glass to glass by 0.6 to 1.2 V, depending on the layer, so only the mean of many is a prediction. A state's shares are as our DFT code divides it among the atoms, and another division would give other shares.", "caution": "Some of these results are doubtful; see the notes after them.", "zero_of_the_shifts": "The blank only adds HfO₂ to HfO₂, which should shift nothing, yet its vacuum step lies 0.26 ± 0.05 V from that of the stack with no layer, for an unknown cause. So the zero of these shifts is unsure by about that much, and those from the blank were mostly more negative than the measured ones. This layer's mean shift is negative from the blank and positive from the stack with no layer, so the calculation doesn't show which way it moves a threshold.", "threshold_shift_of_all_cells_V": {"mean": -0.233, "standard_error": 0.072, "cells": 126, "mean_from_the_stack_with_no_layer": 0.036}, "r2SCAN": {"vacuum_step_hafnia_less_silica_eV": 0.055, "slab_gap_eV": 3.649, "highest_filled_state_shares": {"Si": 0.0, "O": 0.95, "Hf": 0.03, "Ge": 0.0, "Pm": 0.02}, "lowest_empty_state_shares": {"Si": 0.09, "O": 0.6, "Hf": 0.01, "Ge": 0.27, "Pm": 0.03}, "threshold_shift_V": -1.583, "largest_force_left_eV_per_angstrom": 0.082, "dopants": {"Ge": {"effective_coordination_number": 4.13, "oxygen_bond_angstrom": 1.781, "share_of_its_oxygens_on_Si": 0.31, "share_of_its_oxygens_on_Hf": 0.44}, "Pm": {"effective_coordination_number": 4.98, "oxygen_bond_angstrom": 2.353, "share_of_its_oxygens_on_Si": 0.16, "share_of_its_oxygens_on_Hf": 0.74}}, "Si_O_Si_bridges": 44, "oxygens_on_one_Si": 8, "O_O_bonds": 0}, "structure_from_the_learned_potentials": {"cell_angstrom": [10.5, 10.5, 29.0], "elements": "Si O O O O O O O O O Si O Si O O Si Si Si O O O O Si O O O O O Si O O Si O O O Si Si O O O O O O O O Si O Si O O Si Si Si O Si Si Si Si O O Si O O Si O O O Si O O Si O O O Hf Hf Hf O O Hf Hf O O O O Hf O O O Hf O O Hf O O O Hf O O Hf Hf Hf O Hf O O O O Hf O Hf O O O Hf Hf O O O O Hf O Hf O Hf O O O O Hf O O O O O O O Hf O O O O Hf Hf Ge O O Pm Ge O Ge O O Pm O Ge O O O Pm O O O O O Pm", "tags": "1011111110001011000010010010010011111100010010001011111110001100110001112112111111112222111212121212212112212222211121222121221212221121112112221111111111111111111111", "positions_angstrom": [[8.814, 4.492, 12.32], [1.604, 3.578, 8.509], [9.09, 1.658, 9.454], [3.836, 0.827, 10.5], [2.42, 1.378, 17.514], [8.114, 9.856, 9.89], [8.103, 9.537, 16.209], [8.115, 5.89, 12.034], [5.573, 9.436, 10.374], [5.848, 6.997, 8.872], [1.526, 3.075, 6.976], [8.261, 9.441, 5.245], [9.756, 2.286, 10.771], [1.726, 1.472, 6.911], [9.871, 7.768, 11.791], [1.802, 9.136, 14.663], [8.939, 3.014, 5.891], [4.393, 4.19, 6.918], [9.164, 0.213, 7.368], [5.529, 4.785, 5.86], [3.251, 2.216, 12.826], [5.599, 0.946, 6.074], [9.341, 0.075, 5.75], [1.062, 9.449, 13.184], [7.541, 5.536, 7.429], [2.897, 3.779, 6.313], [5.476, 2.6, 11.579], [0.413, 10.182, 5.489], [8.28, 0.438, 8.689], [1.874, 7.374, 11.841], [4.138, 5.215, 8.151], [7.196, 8.347, 5.877], [1.39, 5.018, 10.706], [7.345, 8.28, 11.773], [0.748, 9.434, 10.439], [0.757, 8.595, 11.861], [1.629, 8.805, 9.207], [5.896, 4.855, 10.364], [1.435, 9.415, 7.729], [3.192, 10.084, 5.84], [8.231, 4.339, 5.188], [9.217, 1.564, 12.139], [5.116, 2.912, 7.614], [6.744, 0.899, 8.403], [8.386, 6.925, 9.652], [7.1, 5.345, 5.87], [7.702, 2.66, 6.915], [7.386, 6.855, 8.373], [3.123, 8.948, 9.778], [7.171, 6.848, 5.19], [1.754, 3.563, 10.092], [4.905, 5.803, 9.462], [3.921, 2.172, 11.388], [9.365, 3.864, 10.941], [4.285, 10.027, 9.66], [8.46, 7.244, 11.249], [6.986, 9.663, 11.055], [1.708, 10.411, 6.472], [7.702, 8.119, 7.407], [9.097, 1.572, 5.099], [5.855, 4.171, 11.856], [7.392, 3.584, 12.517], [4.488, 10.1, 8.069], [6.295, 1.896, 7.212], [1.426, 7.184, 9.236], [0.87, 2.337, 10.696], [5.653, 8.899, 5.895], [4.717, 10.113, 6.46], [10.487, 3.394, 6.402], [3.3, 3.323, 10.437], [2.123, 6.443, 10.522], [3.729, 6.313, 10.431], [4.621, 5.912, 23.9], [8.942, 5.94, 19.851], [5.319, 5.891, 17.913], [6.06, 9.415, 22.374], [10.086, 2.41, 18.643], [4.306, 6.103, 16.31], [6.139, 9.439, 20.192], [7.462, 0.773, 19.812], [2.229, 7.821, 19.714], [1.613, 1.99, 14.74], [6.22, 2.353, 20.159], [3.829, 4.677, 18.703], [2.179, 5.914, 23.849], [0.809, 2.414, 22.368], [9.872, 9.414, 23.9], [4.945, 0.665, 22.082], [1.321, 5.934, 20.195], [0.407, 5.876, 14.675], [1.106, 9.387, 20.33], [10.194, 7.664, 22.086], [7.849, 7.51, 15.876], [4.946, 7.663, 22.087], [0.922, 4.063, 18.438], [10.195, 4.165, 22.084], [9.387, 9.687, 17.742], [2.179, 2.415, 23.842], [8.733, 2.386, 20.158], [8.726, 4.163, 23.477], [6.063, 2.414, 22.379], [7.519, 4.118, 19.734], [9.872, 5.914, 23.9], [7.741, 7.552, 19.678], [8.311, 1.005, 18.032], [4.945, 4.163, 22.086], [2.221, 0.662, 21.887], [6.322, 4.026, 18.081], [0.81, 5.915, 22.374], [2.179, 9.418, 23.847], [3.473, 4.162, 23.474], [7.43, 2.417, 23.856], [7.473, 4.16, 21.893], [6.167, 8.101, 14.886], [2.364, 4.004, 19.808], [10.41, 5.899, 18.394], [7.473, 0.669, 21.893], [7.099, 5.739, 16.402], [7.472, 7.664, 21.892], [4.62, 9.413, 23.898], [3.473, 0.662, 23.472], [4.238, 2.769, 15.497], [6.06, 5.913, 22.376], [1.616, 7.502, 14.837], [3.474, 7.662, 23.476], [7.43, 9.417, 23.847], [8.619, 9.435, 19.594], [2.223, 4.166, 21.888], [6.381, 7.809, 18.122], [8.724, 7.663, 23.476], [9.874, 2.413, 23.897], [10.194, 0.663, 22.082], [9.271, 7.044, 14.623], [1.06, 7.529, 18.178], [4.621, 2.411, 23.901], [7.338, 1.724, 14.559], [8.89, 4.042, 18.192], [2.064, 0.641, 19.627], [7.43, 5.915, 23.849], [8.969, 7.568, 17.799], [6.373, 5.905, 20.119], [2.222, 7.664, 21.892], [0.81, 9.414, 22.372], [8.726, 0.664, 23.477], [1.202, 1.255, 16.246], [3.39, 2.227, 19.772], [6.821, 0.301, 12.213], [5.816, 10.222, 15.336], [7.638, 1.7, 12.893], [10.211, 2.163, 16.56], [5.032, 9.022, 18.802], [5.121, 5.004, 12.952], [10.313, 5.317, 16.396], [4.599, 2.411, 17.822], [5.391, 10.373, 17.668], [2.937, 3.078, 14.38], [4.112, 7.422, 18.93], [9.685, 4.439, 13.65], [0.933, 2.346, 20.259], [8.27, 3.795, 16.016], [2.256, 4.727, 14.257], [3.407, 9.349, 14.692], [0.33, 0.447, 18.462], [0.931, 10.003, 15.815], [3.439, 9.679, 19.406], [4.108, 6.725, 14.303]]}, "structure_after_r2SCAN": {"cell_angstrom": [10.5, 10.5, 29.0], "elements": "Si O O O O O O O O O Si O Si O O Si Si Si O O O O Si O O O O O Si O O Si O O O Si Si O O O O O O O O Si O Si O O Si Si Si O Si Si Si Si O O Si O O Si O O O Si O O Si O O O Hf Hf Hf O O Hf Hf O O O O Hf O O O Hf O O Hf O O O Hf O O Hf Hf Hf O Hf O O O O Hf O Hf O O O Hf Hf O O O O Hf O Hf O Hf O O O O Hf O O O O O O O Hf O O O O Hf Hf Ge O O Pm Ge O Ge O O Pm O Ge O O O Pm O O O O O Pm", "tags": "1011111110001011000010010010010011111100010010001011111110001100110001112112111111112222111212121212212112212222211121222121221212221121112112221111111111111111111111", "positions_angstrom": [[8.686, 4.371, 12.244], [1.604, 3.578, 8.509], [9.104, 1.632, 9.416], [3.75, 0.713, 10.446], [2.114, 0.982, 17.348], [8.106, 9.812, 9.842], [7.811, 9.032, 15.98], [8.034, 5.794, 11.997], [5.551, 9.33, 10.326], [5.848, 6.997, 8.872], [1.526, 3.075, 6.976], [8.261, 9.441, 5.245], [9.704, 2.243, 10.764], [1.726, 1.472, 6.911], [9.875, 7.612, 11.742], [1.71, 8.804, 14.546], [8.939, 3.014, 5.891], [4.393, 4.19, 6.918], [9.164, 0.213, 7.368], [5.529, 4.785, 5.86], [3.239, 1.99, 12.794], [5.599, 0.946, 6.074], [9.341, 0.075, 5.75], [1.029, 9.318, 13.104], [7.541, 5.536, 7.429], [2.897, 3.779, 6.313], [5.419, 2.478, 11.456], [0.413, 10.182, 5.489], [8.28, 0.438, 8.689], [1.892, 7.308, 11.749], [4.138, 5.215, 8.151], [7.196, 8.347, 5.877], [1.359, 4.967, 10.693], [7.35, 8.209, 11.724], [0.719, 9.324, 10.379], [0.734, 8.473, 11.792], [1.619, 8.714, 9.161], [5.896, 4.778, 10.308], [1.435, 9.415, 7.729], [3.192, 10.084, 5.84], [8.231, 4.339, 5.188], [9.128, 1.493, 12.095], [5.116, 2.912, 7.614], [6.744, 0.899, 8.403], [8.397, 6.867, 9.629], [7.1, 5.345, 5.87], [7.702, 2.66, 6.915], [7.386, 6.855, 8.373], [3.124, 8.821, 9.703], [7.171, 6.848, 5.19], [1.715, 3.508, 10.099], [4.924, 5.777, 9.455], [3.861, 2.038, 11.351], [9.238, 3.8, 10.844], [4.258, 9.929, 9.641], [8.441, 7.142, 11.236], [6.968, 9.572, 10.986], [1.708, 10.411, 6.472], [7.702, 8.119, 7.407], [9.097, 1.572, 5.099], [5.759, 4.046, 11.778], [7.273, 3.474, 12.476], [4.488, 10.1, 8.069], [6.295, 1.896, 7.212], [1.433, 7.09, 9.147], [0.813, 2.307, 10.707], [5.653, 8.899, 5.895], [4.717, 10.113, 6.46], [10.487, 3.394, 6.402], [3.248, 3.23, 10.446], [2.122, 6.366, 10.452], [3.728, 6.235, 10.416], [4.242, 5.284, 23.597], [8.592, 5.37, 19.626], [4.996, 5.287, 17.618], [5.681, 8.787, 22.071], [9.743, 1.814, 18.394], [3.938, 5.698, 16.106], [5.782, 8.809, 19.911], [7.097, 0.162, 19.51], [1.916, 7.216, 19.409], [1.449, 1.628, 14.572], [5.848, 1.754, 19.825], [3.541, 4.022, 18.416], [1.8, 5.286, 23.546], [0.43, 1.786, 22.066], [9.493, 8.786, 23.597], [4.566, 0.037, 21.78], [0.988, 5.327, 19.903], [0.251, 5.515, 14.614], [0.784, 8.766, 20.017], [9.815, 7.036, 21.783], [7.567, 7.002, 15.648], [4.567, 7.035, 21.784], [0.6, 3.465, 18.17], [9.816, 3.537, 21.781], [9.096, 9.122, 17.534], [1.8, 1.786, 23.539], [8.367, 1.772, 19.893], [8.346, 3.534, 23.174], [5.684, 1.786, 22.076], [7.168, 3.511, 19.449], [9.493, 5.285, 23.597], [7.39, 6.966, 19.405], [8.038, 0.422, 17.781], [4.566, 3.534, 21.783], [1.842, 0.033, 21.584], [6.059, 3.408, 17.723], [0.432, 5.287, 22.071], [1.8, 8.789, 23.544], [3.094, 3.533, 23.172], [7.051, 1.788, 23.553], [7.094, 3.531, 21.59], [5.901, 7.662, 14.644], [2.044, 3.38, 19.518], [10.09, 5.294, 18.203], [7.094, 0.041, 21.59], [6.787, 5.229, 16.083], [7.093, 7.035, 21.589], [4.241, 8.785, 23.595], [3.094, 0.034, 23.169], [4.049, 2.381, 15.475], [5.68, 5.284, 22.073], [1.481, 7.174, 14.598], [3.095, 7.034, 23.173], [7.051, 8.789, 23.544], [8.27, 8.857, 19.352], [1.844, 3.537, 21.585], [6.051, 7.253, 17.794], [8.346, 7.035, 23.173], [9.494, 1.784, 23.594], [9.815, 0.035, 21.779], [9.118, 6.687, 14.499], [0.774, 6.896, 17.863], [4.242, 1.783, 23.598], [7.163, 1.5, 14.488], [8.601, 3.491, 17.988], [1.752, 0.049, 19.364], [7.051, 5.287, 23.546], [8.645, 7.011, 17.57], [6.022, 5.292, 19.783], [1.844, 7.035, 21.589], [0.431, 8.786, 22.069], [8.347, 0.035, 23.174], [0.948, 0.856, 16.036], [3.075, 1.624, 19.609], [6.749, 0.201, 12.124], [5.692, 9.76, 15.229], [7.538, 1.577, 12.84], [9.902, 1.653, 16.304], [4.716, 8.427, 18.497], [4.967, 4.857, 12.843], [10.0, 4.79, 16.204], [4.332, 1.837, 17.726], [5.176, 9.888, 17.468], [2.779, 2.754, 14.359], [3.825, 6.811, 18.715], [9.585, 4.156, 13.524], [0.588, 1.741, 19.973], [8.012, 3.364, 15.853], [2.083, 4.387, 14.178], [3.322, 8.974, 14.605], [0.038, -0.129, 18.188], [0.795, 9.591, 15.672], [3.096, 9.085, 18.987], [3.882, 6.466, 14.16]]}, "notes_on_the_results": {"known_limit": "Where our DFT code holds a lanthanide's 4f shell in the core, it uses pslibrary's PAW files with an added f projector. That projector was set by agreement with VASP, so a repeat in VASP isn't wholly independent. "}, "run_times": ["melt and quench of 2 cells with the learned potential PET-MAD, 64 runs (166 atoms): 2,229 to 7,440 s each on 4 vCPUs (AMD EPYC, Intel Xeon).", "r²SCAN relaxation in our DFT code, 127 runs (166 atoms): 146 to 2,264 s each on 16 vCPUs (AMD EPYC, Intel Xeon).", "HSE06 single point in our DFT code, 4 runs (166 atoms): 524 to 1,050 s each on 16 vCPUs (AMD EPYC, Intel Xeon)."]}